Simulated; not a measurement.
{"formula": "Sr3Ca5", "space_group": "R-3m", "property": "magnetic moments under pressure", "method": {"name": "r²SCAN, from cells of slightly less and more volume with the shape and atoms relaxed, at 0 K", "program": "dft", "known_error": "In our tests of r²SCAN on three strongly magnetic metals, the net moment's fall with pressure was within 12% of the measured one in two of them, but three times too small in YFe₂, and in 29 crystals whose d ln m/d ln V was 1 or more, another meta-GGA found no magnetic order in half, and typically differed by a factor of two in the rest."}, "caution": "The crystal's structure or ground state is in some doubt; see the notes after the results.", "values": {"log_moment_slope_with_log_volume": 0.36, "hydrostatic_bulk_modulus_GPa": 15.0}, "structure": {"cell": {"a": 4.083, "c": 79.903}, "sites": [["Sr", "3a", 0, 0, 0], ["Sr", "6c", 0, 0, 0.3784], ["Ca", "3b", 0, 0, 0.5], ["Ca", "6c", 0, 0, 0.1272], ["Ca", "6c", 0, 0, 0.2458]], "relaxed_in": "r²SCAN", "starting_structure": "a calculated one from the Alexandria database"}, "ground_state": {"method": "r²SCAN", "program": "dft", "energy_above_hull_meV_per_atom": 20, "magnetic_order": "ferromagnetic", "kind_of_order_is_decided_in_this_method": false}, "notes_on_the_results": {"notes": ["With 2% less and more volume (steps of 0.02 in ln V), and the shape and atoms relaxed, in the same magnetic order, the pressure changes by +0.31 and −0.29 GPa, which is a bulk modulus of 15.0 GPa. Each 1% of volume changes a by 0.33% and c by 0.34%.", "The integral of the spin density's size, which is 0.41 μB per atom, changes by −0.77% when squeezed and by +0.67% when stretched, so d ln m/d ln V is 0.36. The net moment changes by +0.007 and −0.010 μB per formula unit.", "The remaining notes are on the crystal's structure and ground state.", "The magnetic order is undecided, since no order with opposed spins was tried. DFT often gives a metal weak moments that the real one lacks, so this one's may not be real."]}, "run_times": {"this_property": ["r²SCAN relaxation in a fixed cell, 7 runs (8 atoms, 289 k-points, spin-polarised): from 29 s to 44 s (both of those: 1 step) on 16 vCPUs (Intel Xeon), summing to 4.3 min."]}}